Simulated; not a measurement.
{"formula": "LaNbO3(TeO3)", "space_group": "P-1", "property": "vacancy", "of": {"defect": "La vacancy", "charge": 0}, "method": {"name": "r²SCAN supercell, relaxed in a fixed cell", "program": "dft", "known_error": "In 25 pure metals the vacancy's energy was 0.3 eV from the measured one on average and up to 1.1 eV off, and five vacancies other than O's in compounds with a gap were 0.2 to 1.1 eV too low; no alloy or metallic compound was checked, and of magnetic compounds only two oxides, whose O vacancies were 0.3 and 0.9 eV too high."}, "notes": ["Only the neutral defect was calculated, though in a crystal with a gap a charged one may cost less.", "An element's sites are numbered in the order in which the structure lists them.", "The values leave out spin–orbit coupling.", "The remaining notes are on the crystal's structure and ground state.", "In a wide-gap oxide of Ti, V, Nb, Ta, Mo or W, the gap in r²SCAN is typically 0 to 15% below the measured edge of absorption, by our tests."], "structure": {"cell": {"a": 6.81, "b": 7.438, "c": 10.794, "alpha": 79.72, "beta": 76.99, "gamma": 89.75}, "sites": [["La", "2i", 0.1713, 0.2158, 0.1546], ["La", "2i", 0.2608, 0.3601, 0.495], ["Nb", "2i", 0.315, 0.0445, 0.8027], ["Nb", "2i", 0.3261, 0.5402, 0.8003], ["Te", "2i", 0.1696, 0.7012, 0.2003], ["Te", "2i", 0.236, 0.87, 0.4977], ["O", "2i", 0.0004, 0.101, 0.7874], ["O", "2i", 0.0072, 0.4804, 0.8195], ["O", "2i", 0.0319, 0.1787, 0.4043], ["O", "2i", 0.1058, 0.6269, 0.3837], ["O", "2i", 0.2131, 0.7848, 0.8179], ["O", "2i", 0.2493, 0.0663, 0.969], ["O", "2i", 0.3177, 0.4459, 0.9643], ["O", "2i", 0.3185, 0.0419, 0.5895], ["O", "2i", 0.3486, 0.6509, 0.5731], ["O", "2i", 0.3564, 0.3149, 0.7193], ["O", "2i", 0.3956, 0.3897, 0.2583], ["O", "2i", 0.4156, 1.0019, 0.2193]], "relaxed_in": "r²SCAN", "starting_structure": "a measured one from the Crystallography Open Database"}, "values": {"formation_energy_with_its_atom_put_in_its_element_eV": null, "element_as": null, "change_of_net_moment_muB": null}, "ground_state": {"method": "r²SCAN", "program": "dft", "energy_above_hull_meV_per_atom": 0, "magnetic_order": "none"}, "notes_on_the_results": {"notes": ["Its energy isn't settled. Of the 37 atoms over 5.1 Å away, it moves 2 by more than the 0.5 Å that is allowed. The largest such move is O's 0.91 Å, so the supercell may be too small for it, or the crystal unstable. In a supercell of 72 atoms that repeats every 10.1 Å, the calculation gave 11.68 eV for the vacancy on La2, against double hcp La (space group P6_3/mmc). The cell's net moment changed by 1.00 μB. A lone vacancy's energy in this crystal may be very different, so nothing here counts as a value. A learned potential (PET-OMat) gave DFT its first guess. Eight further starting structures for DFT, on one of the sites, had a new bond between two of the vacancy's anions, or one anion moved into the empty site. Those gave no clearly lower form."]}, "run_times": {"this_property": ["The learned potential PET-OMat, relaxations of a supercell with a vacancy (71 atoms, 2 defect positions): 3.1 min on 16 vCPUs (AMD EPYC).", "r²SCAN relaxation in a fixed cell, 27 runs (8 k-points): from 66 s (71 atoms, 12 steps) to 9.2 min (71 atoms, spin-polarised, 16 steps) on 16 vCPUs, summing to 64 min.", "r²SCAN single point, 31 runs: from 13 s (36 atoms, 16 k-points) to 1.9 min (71 atoms, 18 k-points, spin-polarised) on 16 vCPUs, summing to 30 min.", "Together these used 26 vCPU-hours.", "Its runs, timed or not, include those on the perfect crystal, but not any shared ones behind its element's energy."]}}